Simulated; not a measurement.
{"formula": "ZrSiO4", "space_group": "I4_1/amd", "property": "the elastic constants, and the bulk, shear and Young's moduli", "method": {"name": "small strains, starting from the crystal as relaxed in optB86b-vdW", "program": "VASP 6.6.1", "run_in": "optB86b-vdW", "as_run": ["VASP strained the relaxed crystal, in optB86b-vdW."], "in_general": "The cell is strained slightly along each independent direction, its atoms are relaxed, and the elastic constants are read from the stresses, in the ground state's own method and magnetic order. The moduli are Hill's means for a dense polycrystal at 0 K. They say how a perfect crystal gives at first, and nothing of when it yields or breaks. Our DFT code, VASP or ABINIT gives the forces and stresses, and our own scripts fit the constants to them. Outside our DFT code they also relax the atoms, and they correct VASP's stress for its cutoff."}, "notes": ["VASP strained the relaxed crystal, in optB86b-vdW."], "values": {"bulk_modulus_in_GPa": 217, "shear_modulus_in_GPa": 101, "Young's_modulus_in_GPa": 263}, "structure": {"origin_choice": 2, "cell": {"a": 6.635, "c": 6.016}, "sites": [["Zr", "4a", 0, 0.75, 0.125], ["Si", "4b", 0, 0.25, 0.375], ["O", "16h", 0, 0.0654, 0.1948]], "relaxed_in": "optB86b-vdW", "starting_structure": "a measured one from the Crystallography Open Database"}, "notes_on_the_results": {"notes": ["Elastic constants in GPa (atoms relaxed under strains of about 1%, x along a and y in the plane of a and b): C₁₁ = 402, C₁₂ = 65.5, C₁₃ = 147, C₃₃ = 454, C₄₄ = 104, C₆₆ = 45.9.", "A polycrystal, by Hill's mean: bulk modulus 217 GPa, shear modulus 101 GPa, Young's modulus 263 GPa, Poisson's ratio 0.30."]}, "run_times": {"this_calculation": ["The learned potential PET-OMat, finite-difference Hessian to precondition DFT's relaxation, 4 runs (12 atoms): 8 to 9 s each on 4 vCPUs (AMD EPYC), summing to 33 s.", "VASP, optB86b-vdW relaxation in a fixed cell for the elastic constants, 4 runs (12 atoms, 144 k-points): from 1.8 min (2 steps) to 2.4 min (3 steps) on 16 vCPUs, summing to 8.3 min.", "Together these used 2.3 vCPU-hours."]}}